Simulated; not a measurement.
{"series": "on α-cristobalite SiO₂(101) with 4.9 single silanols per nm²: first VOCl₃ binds at O–H and loses Cl as HCl; and in this step H₂O replaces the grafted group's Cl with OH, releasing HCl, with or without a helper, whose own adsorption counts in energies from the gas", "what_changes": "the helping molecule", "about": "These values are gathered from the members' own records, and the series may have further members that aren't given here. A pair of members is compared in the methods that have both. The methods disagree on it if two put it in opposite orders, each by more than any stated margin, and it's otherwise too close to tell if one is within that margin. Signs are counted likewise. A percentage is null where the mean size is within the margin. Agreement between methods doesn't show that they're right.", "quantities": [{"quantity": "the barrier from the lowest earlier minimum on the surface to the saddle, in eV", "methods_and_checks": ["Plane-wave PAW DFT on slabs in the DFT code, with no zero-point terms. A learned potential proposed the structures, r²SCAN+rVV10 converged them, and any other method is a single point on those. This sort of step missed our check against measurements. Against 4 measured apparent activation energies, of silanes with silica's OH and of water with Al–CH₃, with zero-point terms added, r²SCAN+rVV10 was off by 0.27 eV on average (31% of their mean size), and too low in 2. On the same structures the error was 0.26 eV (30%) in HSE06-D3(BJ), 0.28 eV (33%) in rev-vdW-DF2, 0.48 eV (56%) in RPBE. Of 5 differences over 0.3 eV between those cases, r²SCAN+rVV10 had the right sign in 3, and was off by 0.45 eV (55%) on average. One reference was measured in supercritical CO₂, and one is our slope through two measured rates. No barrier of a metal precursor, or on a nitride, was checked. As a rough test of energies, one molecule's ligand exchanges in r²SCAN+rVV10 released this share of a whole cycle's measured heat, which includes the film's condensation: 72% for Al₂O₃. RPBE has no dispersion term, so can put a state that dispersion binds, as it does a large adsorbed molecule, far too high. The methods' agreement is therefore also counted without it. A value “on a cluster” is a hybrid's on the slab, corrected to the named method on a cluster that is cut from it, and so isn't independent of that hybrid's."], "members": [{"member": "none", "r²SCAN+rVV10": 0.68, "HSE06-D3(BJ)": 0.76, "rev-vdW-DF2": 0.74, "RPBE": 1.18, "ωB97M-V": 0.81}, {"member": "one H₂O from the gas, which passes the proton on", "r²SCAN+rVV10": 0.6, "HSE06-D3(BJ)": 0.71, "rev-vdW-DF2": 0.56, "RPBE": 0.53, "ωB97M-V": 0.78}], "agreement": {"margin": 0.03, "all methods but RPBE": {"on_each_member's_sign": {"agree": 2, "disagree": 0}, "on_each_pair's_order": {"agree": 0, "disagree": 0, "too_close_to_tell": 1}}, "all methods": {"on_each_member's_sign": {"agree": 2, "disagree": 0}, "on_each_pair's_order": {"agree": 0, "disagree": 0, "too_close_to_tell": 1}}, "HSE06-D3(BJ) against r²SCAN+rVV10": {"on_each_member's_sign": {"agree": 2, "disagree": 0}, "on_each_pair's_order": {"agree": 1, "disagree": 0}, "mean_difference": 0.095, "mean_absolute_difference_as_percent_of_the_mean_size": 14.8, "mean_absolute_difference_in_changes_between_members_as_percent_of_their_mean_size": 37.5}, "rev-vdW-DF2 against r²SCAN+rVV10": {"on_each_member's_sign": {"agree": 2, "disagree": 0}, "on_each_pair's_order": {"agree": 1, "disagree": 0}, "mean_difference": 0.01, "mean_absolute_difference_as_percent_of_the_mean_size": 7.8, "mean_absolute_difference_in_changes_between_members_as_percent_of_their_mean_size": 125.0}, "ωB97M-V against r²SCAN+rVV10": {"on_each_member's_sign": {"agree": 2, "disagree": 0}, "on_each_pair's_order": {"agree": 0, "disagree": 0, "too_close_to_tell": 1}, "mean_difference": 0.155, "mean_absolute_difference_as_percent_of_the_mean_size": 24.2, "mean_absolute_difference_in_changes_between_members_as_percent_of_their_mean_size": 62.5}, "RPBE against r²SCAN+rVV10": {"on_each_member's_sign": {"agree": 2, "disagree": 0}, "on_each_pair's_order": {"agree": 1, "disagree": 0}, "mean_difference": 0.215, "mean_absolute_difference_as_percent_of_the_mean_size": 44.5, "mean_absolute_difference_in_changes_between_members_as_percent_of_their_mean_size": 712.5}}}, {"quantity": "the largest rise on the whole way from the reactants to the products, any desorption included, in eV", "methods_and_checks": ["Plane-wave PAW DFT on slabs in the DFT code, with no zero-point terms. A learned potential proposed the structures, r²SCAN+rVV10 converged them, and any other method is a single point on those. This sort of step missed our check against measurements. Against 4 measured apparent activation energies, of silanes with silica's OH and of water with Al–CH₃, with zero-point terms added, r²SCAN+rVV10 was off by 0.27 eV on average (31% of their mean size), and too low in 2. On the same structures the error was 0.26 eV (30%) in HSE06-D3(BJ), 0.28 eV (33%) in rev-vdW-DF2, 0.48 eV (56%) in RPBE. Of 5 differences over 0.3 eV between those cases, r²SCAN+rVV10 had the right sign in 3, and was off by 0.45 eV (55%) on average. One reference was measured in supercritical CO₂, and one is our slope through two measured rates. No barrier of a metal precursor, or on a nitride, was checked. As a rough test of energies, one molecule's ligand exchanges in r²SCAN+rVV10 released this share of a whole cycle's measured heat, which includes the film's condensation: 72% for Al₂O₃. RPBE has no dispersion term, so can put a state that dispersion binds, as it does a large adsorbed molecule, far too high. The methods' agreement is therefore also counted without it. A value “on a cluster” is a hybrid's on the slab, corrected to the named method on a cluster that is cut from it, and so isn't independent of that hybrid's."], "members": [{"member": "none", "r²SCAN+rVV10": 0.91, "HSE06-D3(BJ)": 0.88, "rev-vdW-DF2": 0.86, "RPBE": 1.18, "ωB97M-V": 0.81}, {"member": "one H₂O from the gas, which passes the proton on", "r²SCAN+rVV10": 1.34, "HSE06-D3(BJ)": 1.29, "rev-vdW-DF2": 1.17, "RPBE": 0.53, "ωB97M-V": 1.24}], "agreement": {"margin": 0.03, "all methods but RPBE": {"on_each_member's_sign": {"agree": 2, "disagree": 0}, "on_each_pair's_order": {"agree": 1, "disagree": 0}}, "all methods": {"on_each_member's_sign": {"agree": 2, "disagree": 0}, "on_each_pair's_order": {"agree": 0, "disagree": 1}}, "HSE06-D3(BJ) against r²SCAN+rVV10": {"on_each_member's_sign": {"agree": 2, "disagree": 0}, "on_each_pair's_order": {"agree": 1, "disagree": 0}, "mean_difference": -0.04, "mean_absolute_difference_as_percent_of_the_mean_size": 3.6, "mean_absolute_difference_in_changes_between_members_as_percent_of_their_mean_size": 4.7}, "rev-vdW-DF2 against r²SCAN+rVV10": {"on_each_member's_sign": {"agree": 2, "disagree": 0}, "on_each_pair's_order": {"agree": 1, "disagree": 0}, "mean_difference": -0.11, "mean_absolute_difference_as_percent_of_the_mean_size": 9.8, "mean_absolute_difference_in_changes_between_members_as_percent_of_their_mean_size": 27.9}, "ωB97M-V against r²SCAN+rVV10": {"on_each_member's_sign": {"agree": 2, "disagree": 0}, "on_each_pair's_order": {"agree": 1, "disagree": 0}, "mean_difference": -0.1, "mean_absolute_difference_as_percent_of_the_mean_size": 8.9, "mean_absolute_difference_in_changes_between_members_as_percent_of_their_mean_size": 0.0}, "RPBE against r²SCAN+rVV10": {"on_each_member's_sign": {"agree": 2, "disagree": 0}, "on_each_pair's_order": {"agree": 0, "disagree": 1}, "mean_difference": -0.27, "mean_absolute_difference_as_percent_of_the_mean_size": 48.0, "mean_absolute_difference_in_changes_between_members_as_percent_of_their_mean_size": 251.2}}}, {"quantity": "the saddle's energy from the gas, in eV", "methods_and_checks": ["Plane-wave PAW DFT on slabs in the DFT code, with no zero-point terms. A learned potential proposed the structures, r²SCAN+rVV10 converged them, and any other method is a single point on those. This sort of step missed our check against measurements. Against 4 measured apparent activation energies, of silanes with silica's OH and of water with Al–CH₃, with zero-point terms added, r²SCAN+rVV10 was off by 0.27 eV on average (31% of their mean size), and too low in 2. On the same structures the error was 0.26 eV (30%) in HSE06-D3(BJ), 0.28 eV (33%) in rev-vdW-DF2, 0.48 eV (56%) in RPBE. Of 5 differences over 0.3 eV between those cases, r²SCAN+rVV10 had the right sign in 3, and was off by 0.45 eV (55%) on average. One reference was measured in supercritical CO₂, and one is our slope through two measured rates. No barrier of a metal precursor, or on a nitride, was checked. As a rough test of energies, one molecule's ligand exchanges in r²SCAN+rVV10 released this share of a whole cycle's measured heat, which includes the film's condensation: 72% for Al₂O₃. RPBE has no dispersion term, so can put a state that dispersion binds, as it does a large adsorbed molecule, far too high. The methods' agreement is therefore also counted without it. A value “on a cluster” is a hybrid's on the slab, corrected to the named method on a cluster that is cut from it, and so isn't independent of that hybrid's."], "members": [{"member": "none", "r²SCAN+rVV10": -0.03, "HSE06-D3(BJ)": 0.08, "rev-vdW-DF2": 0.07, "RPBE": 0.84, "ωB97M-V": 0.19}, {"member": "one H₂O from the gas, which passes the proton on", "r²SCAN+rVV10": -0.68, "HSE06-D3(BJ)": -0.47, "rev-vdW-DF2": -0.55, "RPBE": 0.27, "ωB97M-V": -0.36}], "agreement": {"margin": 0.03, "all methods but RPBE": {"on_each_member's_sign": {"agree": 1, "disagree": 0, "too_close_to_tell": 1}, "on_each_pair's_order": {"agree": 1, "disagree": 0}}, "all methods": {"on_each_member's_sign": {"agree": 0, "disagree": 1, "too_close_to_tell": 1}, "on_each_pair's_order": {"agree": 1, "disagree": 0}}, "HSE06-D3(BJ) against r²SCAN+rVV10": {"on_each_member's_sign": {"agree": 1, "disagree": 0, "too_close_to_tell": 1}, "on_each_pair's_order": {"agree": 1, "disagree": 0}, "mean_difference": 0.16, "mean_absolute_difference_as_percent_of_the_mean_size": 45.1, "mean_absolute_difference_in_changes_between_members_as_percent_of_their_mean_size": 15.4}, "rev-vdW-DF2 against r²SCAN+rVV10": {"on_each_member's_sign": {"agree": 1, "disagree": 0, "too_close_to_tell": 1}, "on_each_pair's_order": {"agree": 1, "disagree": 0}, "mean_difference": 0.115, "mean_absolute_difference_as_percent_of_the_mean_size": 32.4, "mean_absolute_difference_in_changes_between_members_as_percent_of_their_mean_size": 4.6}, "ωB97M-V against r²SCAN+rVV10": {"on_each_member's_sign": {"agree": 1, "disagree": 0, "too_close_to_tell": 1}, "on_each_pair's_order": {"agree": 1, "disagree": 0}, "mean_difference": 0.27, "mean_absolute_difference_as_percent_of_the_mean_size": 76.1, "mean_absolute_difference_in_changes_between_members_as_percent_of_their_mean_size": 15.4}, "RPBE against r²SCAN+rVV10": {"on_each_member's_sign": {"agree": 0, "disagree": 1, "too_close_to_tell": 1}, "on_each_pair's_order": {"agree": 1, "disagree": 0}, "mean_difference": 0.91, "mean_absolute_difference_as_percent_of_the_mean_size": 256.3, "mean_absolute_difference_in_changes_between_members_as_percent_of_their_mean_size": 12.3}}}, {"quantity": "the adsorption energy, in eV", "methods_and_checks": ["Plane-wave PAW DFT on slabs in the DFT code, with no zero-point terms. A learned potential proposed the structures, r²SCAN+rVV10 converged them, and any other method is a single point on those. This sort of step missed our check against measurements. Against 4 measured apparent activation energies, of silanes with silica's OH and of water with Al–CH₃, with zero-point terms added, r²SCAN+rVV10 was off by 0.27 eV on average (31% of their mean size), and too low in 2. On the same structures the error was 0.26 eV (30%) in HSE06-D3(BJ), 0.28 eV (33%) in rev-vdW-DF2, 0.48 eV (56%) in RPBE. Of 5 differences over 0.3 eV between those cases, r²SCAN+rVV10 had the right sign in 3, and was off by 0.45 eV (55%) on average. One reference was measured in supercritical CO₂, and one is our slope through two measured rates. No barrier of a metal precursor, or on a nitride, was checked. As a rough test of energies, one molecule's ligand exchanges in r²SCAN+rVV10 released this share of a whole cycle's measured heat, which includes the film's condensation: 72% for Al₂O₃. RPBE has no dispersion term, so can put a state that dispersion binds, as it does a large adsorbed molecule, far too high. The methods' agreement is therefore also counted without it. A value “on a cluster” is a hybrid's on the slab, corrected to the named method on a cluster that is cut from it, and so isn't independent of that hybrid's."], "members": [{"member": "none", "r²SCAN+rVV10": -0.71, "HSE06-D3(BJ)": -0.68, "rev-vdW-DF2": -0.67, "RPBE": -0.34, "ωB97M-V": -0.62}, {"member": "one H₂O from the gas, which passes the proton on", "r²SCAN+rVV10": -1.28, "HSE06-D3(BJ)": -1.17, "rev-vdW-DF2": -1.1, "RPBE": -0.26, "ωB97M-V": -1.15}], "agreement": {"margin": 0.03, "all methods but RPBE": {"on_each_member's_sign": {"agree": 2, "disagree": 0}, "on_each_pair's_order": {"agree": 1, "disagree": 0}}, "all methods": {"on_each_member's_sign": {"agree": 2, "disagree": 0}, "on_each_pair's_order": {"agree": 0, "disagree": 1}}, "HSE06-D3(BJ) against r²SCAN+rVV10": {"on_each_member's_sign": {"agree": 2, "disagree": 0}, "on_each_pair's_order": {"agree": 1, "disagree": 0}, "mean_difference": 0.07, "mean_absolute_difference_as_percent_of_the_mean_size": 7.0, "mean_absolute_difference_in_changes_between_members_as_percent_of_their_mean_size": 14.0}, "rev-vdW-DF2 against r²SCAN+rVV10": {"on_each_member's_sign": {"agree": 2, "disagree": 0}, "on_each_pair's_order": {"agree": 1, "disagree": 0}, "mean_difference": 0.11, "mean_absolute_difference_as_percent_of_the_mean_size": 11.1, "mean_absolute_difference_in_changes_between_members_as_percent_of_their_mean_size": 24.6}, "ωB97M-V against r²SCAN+rVV10": {"on_each_member's_sign": {"agree": 2, "disagree": 0}, "on_each_pair's_order": {"agree": 1, "disagree": 0}, "mean_difference": 0.11, "mean_absolute_difference_as_percent_of_the_mean_size": 11.1, "mean_absolute_difference_in_changes_between_members_as_percent_of_their_mean_size": 7.0}, "RPBE against r²SCAN+rVV10": {"on_each_member's_sign": {"agree": 2, "disagree": 0}, "on_each_pair's_order": {"agree": 0, "disagree": 1}, "mean_difference": 0.695, "mean_absolute_difference_as_percent_of_the_mean_size": 69.8, "mean_absolute_difference_in_changes_between_members_as_percent_of_their_mean_size": 114.0}}}, {"quantity": "the reaction energy, in eV", "methods_and_checks": ["Plane-wave PAW DFT on slabs in the DFT code, with no zero-point terms. A learned potential proposed the structures, r²SCAN+rVV10 converged them, and any other method is a single point on those. This sort of step missed our check against measurements. Against 4 measured apparent activation energies, of silanes with silica's OH and of water with Al–CH₃, with zero-point terms added, r²SCAN+rVV10 was off by 0.27 eV on average (31% of their mean size), and too low in 2. On the same structures the error was 0.26 eV (30%) in HSE06-D3(BJ), 0.28 eV (33%) in rev-vdW-DF2, 0.48 eV (56%) in RPBE. Of 5 differences over 0.3 eV between those cases, r²SCAN+rVV10 had the right sign in 3, and was off by 0.45 eV (55%) on average. One reference was measured in supercritical CO₂, and one is our slope through two measured rates. No barrier of a metal precursor, or on a nitride, was checked. As a rough test of energies, one molecule's ligand exchanges in r²SCAN+rVV10 released this share of a whole cycle's measured heat, which includes the film's condensation: 72% for Al₂O₃. RPBE has no dispersion term, so can put a state that dispersion binds, as it does a large adsorbed molecule, far too high. The methods' agreement is therefore also counted without it. A value “on a cluster” is a hybrid's on the slab, corrected to the named method on a cluster that is cut from it, and so isn't independent of that hybrid's."], "members": [{"member": "none", "r²SCAN+rVV10": 0.03, "HSE06-D3(BJ)": 0.07, "rev-vdW-DF2": 0.04, "RPBE": 0.11, "ωB97M-V": 0.0}, {"member": "one H₂O from the gas, which passes the proton on", "r²SCAN+rVV10": 0.06, "HSE06-D3(BJ)": 0.11, "rev-vdW-DF2": 0.07, "RPBE": 0.2, "ωB97M-V": 0.09}], "agreement": {"margin": 0.03, "all methods but RPBE": {"on_each_member's_sign": {"agree": 1, "disagree": 0, "too_close_to_tell": 1}, "on_each_pair's_order": {"agree": 0, "disagree": 0, "too_close_to_tell": 1}}, "all methods": {"on_each_member's_sign": {"agree": 1, "disagree": 0, "too_close_to_tell": 1}, "on_each_pair's_order": {"agree": 0, "disagree": 0, "too_close_to_tell": 1}}, "HSE06-D3(BJ) against r²SCAN+rVV10": {"on_each_member's_sign": {"agree": 1, "disagree": 0, "too_close_to_tell": 1}, "on_each_pair's_order": {"agree": 0, "disagree": 0, "too_close_to_tell": 1}, "mean_difference": 0.045, "mean_absolute_difference_as_percent_of_the_mean_size": 100.0, "mean_absolute_difference_in_changes_between_members_as_percent_of_their_mean_size": null}, "rev-vdW-DF2 against r²SCAN+rVV10": {"on_each_member's_sign": {"agree": 1, "disagree": 0, "too_close_to_tell": 1}, "on_each_pair's_order": {"agree": 0, "disagree": 0, "too_close_to_tell": 1}, "mean_difference": 0.01, "mean_absolute_difference_as_percent_of_the_mean_size": 22.2, "mean_absolute_difference_in_changes_between_members_as_percent_of_their_mean_size": null}, "ωB97M-V against r²SCAN+rVV10": {"on_each_member's_sign": {"agree": 1, "disagree": 0, "too_close_to_tell": 1}, "on_each_pair's_order": {"agree": 0, "disagree": 0, "too_close_to_tell": 1}, "mean_difference": 0.0, "mean_absolute_difference_as_percent_of_the_mean_size": 66.7, "mean_absolute_difference_in_changes_between_members_as_percent_of_their_mean_size": null}, "RPBE against r²SCAN+rVV10": {"on_each_member's_sign": {"agree": 1, "disagree": 0, "too_close_to_tell": 1}, "on_each_pair's_order": {"agree": 0, "disagree": 0, "too_close_to_tell": 1}, "mean_difference": 0.11, "mean_absolute_difference_as_percent_of_the_mean_size": 244.4, "mean_absolute_difference_in_changes_between_members_as_percent_of_their_mean_size": null}}}]}